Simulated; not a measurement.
{"formula": "ScMgRhSn", "space_group": "F-43m", "property": "Bader charges", "method": {"name": "r²SCAN, with Bader's analysis of the density", "program": "our DFT code", "known_error": "In our tests on over 100 crystals, our DFT code's and VASP's mean charges of an element differed by 0.01 e in the median, and by about 0.3 e at most, in perchlorates, where our DFT code's match a calculation with all the electrons."}, "notes": ["A Bader charge is not an oxidation state: in a salt it's usually smaller, and in an alloy it also counts how the atoms share the space.", "Our own script averages the atoms' charges, and gives any maximum of the density on a bond between two like atoms of a non-metal or metalloid to those atoms.", "The values leave out spin–orbit coupling.", "The remaining notes are on the crystal's structure and ground state.", "In an intermetallic compound, boride, carbide or silicide of a transition metal, the gap in r²SCAN can be too wide as well as too narrow."], "structure": {"cell": {"a": 6.572}, "sites": [["Sc", "4a", 0, 0, 0], ["Mg", "4c", 0.25, 0.25, 0.25], ["Rh", "4d", 0.75, 0.75, 0.75], ["Sn", "4b", 0.5, 0.5, 0.5]], "relaxed_in": "r²SCAN", "starting_structure": "a calculated one from the Open Quantum Materials Database"}, "values": {"mean_charges_e": {"Sc": 1.37, "Mg": 1.54, "Rh": -1.88, "Sn": -1.03}, "mean_basin_volumes_Å3": {"Sc": 11.8, "Mg": 5.9, "Rh": 26.2, "Sn": 27.1}}, "ground_state": {"method": "r²SCAN", "program": "our DFT code", "energy_above_hull_meV_per_atom": 91, "magnetic_order": "none"}, "run_times": {"this_property": ["Our DFT code, r²SCAN single point with Bader charges (4 atoms, 8×8×8 k-mesh): 9 s on 4 vCPUs (Intel Xeon)."]}}